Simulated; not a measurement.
{"formula": "YSc2Pd9", "space_group": "P4/mmm", "property": "electric field gradients and quadrupole couplings", "method": {"name": "r²SCAN", "program": "our DFT code", "known_error": "In our tests on 74 crystals, 83 quadrupole couplings of various elements lay typically 10% from the measured ones, and within 25% four times in five, though small ones can be far off."}, "notes": ["The gradients are for atoms at rest. Vzz is the tensor's principal value of largest size. A coupling is the size of eQVzz/h, for the isotope's tabulated quadrupole moment Q (Stone, IAEA, INDC(NDS)-0833, 2021). A site's number counts its element's sites in the structure's order."], "caution": "Some of these results are doubtful; see the notes after them.", "values": {"sites": {"Y": {"Vzz_1e21_V_per_m2": -0.02}, "Sc": {"Vzz_1e21_V_per_m2": -0.07, "asymmetry": 0.0, "Vzz_axis": "along c", "isotope": "45Sc", "quadrupole_coupling_size_MHz": 0.393, "highest_NQR_line_MHz": 0.084}, "Pd1": {"Vzz_1e21_V_per_m2": -11.5, "asymmetry": 0.0, "isotope": "105Pd", "quadrupole_coupling_size_MHz": 183, "highest_NQR_line_MHz": 54.9}, "Pd2": {"Vzz_1e21_V_per_m2": -8.64, "asymmetry": 0.12, "isotope": "105Pd", "quadrupole_coupling_size_MHz": 138, "highest_NQR_line_MHz": 41.2}, "Pd3": {"Vzz_1e21_V_per_m2": -7.55, "asymmetry": 0.0, "isotope": "105Pd", "quadrupole_coupling_size_MHz": 120, "highest_NQR_line_MHz": 36.1}, "Pd4": {"Vzz_1e21_V_per_m2": -9.31, "asymmetry": 0.08, "isotope": "105Pd", "quadrupole_coupling_size_MHz": 149, "highest_NQR_line_MHz": 44.5}}}, "structure": {"cell": {"a": 4.023, "c": 12.002}, "sites": [["Y", "1a", 0, 0, 0], ["Sc", "2g", 0, 0, 0.3373], ["Pd", "1c", 0.5, 0.5, 0], ["Pd", "2e", 0, 0.5, 0.5], ["Pd", "2h", 0.5, 0.5, 0.3368], ["Pd", "4i", 0, 0.5, 0.1749]], "relaxed_in": "r²SCAN", "starting_structure": "a calculated one from the Alexandria database"}, "ground_state": {"method": "r²SCAN", "program": "our DFT code", "energy_above_hull_meV_per_atom": 4, "magnetic_order": "none"}, "notes_on_the_results": {"notes": ["At Sc, a coarser mesh of k-points changes the gradient by 11%.", "The gradient at Pd1, Pd2, Pd3 and Pd4 is what is left of large parts that cancel. In our repeats of gradients over 0.3 × 10²¹ V/m² that passed our other checks, our DFT code's and VASP's sizes differed by over a quarter at 3 of 36 sites of Pd and 12 of 55 of Pt.", "At Y, Pd1, Pd2, Pd3 and Pd4, a coarser mesh of k-points may change the gradient by up to a quarter, or by 0.04 × 10²¹ V/m² where it is small.", "At Y the asymmetry comes out as 0.00. Only Vzz is given as a value, and it shows only that the gradient is near zero, since in a metal so small a one may be mostly the k-mesh's noise."]}, "run_times": {"this_property": ["Our DFT code, r²SCAN single point with electric field gradients (12 atoms, 968 k-points): 14 s on 16 vCPUs (AMD EPYC).", "Our DFT code, r²SCAN single point with electric field gradients (12 atoms, 432 k-points): 23 s on 4 vCPUs (AMD EPYC).", "Together these used 5.3 vCPU-minutes."]}}